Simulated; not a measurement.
{"property": "formation energy and charge levels of a defect in a 2D semiconductor or insulator", "host": "monolayer ZrSe₂ (1T)", "formula": "ZrSe2", "defect": "an adatom of O", "symbol": "O_ad", "series": ["Adatoms on monolayer ZrSe₂, with what is put in changing", "Monolayers with O as an adatom, with the host changing"], "method": "Plane-wave PAW DFT in our DFT code, on a free-standing monolayer that repeats only in its plane, with no symmetry and no vibrations. r²SCAN+rVV10 made 140 rough relaxations in a cell of 36 sites at one k-point, from different sites, remade bonds, random moves and net spins, and from the lowest neutral shapes among 360 relaxations in the learned potential PET-MAD and in another. r²SCAN+rVV10 relaxed the lowest few at each charge in the main cell of 108 sites at Γ, and HSE06, which has no dispersion here, relaxed the lowest few of those, and each charge's shape at the next. r²SCAN+rVV10 also tried HSE06's lowest. rev-vdW-DF2 relaxed only r²SCAN+rVV10's lowest, or failing that HSE06's. Each of these three functionals has its own lattice, which is held. Forces were brought under 0.025 eV/Å. The charges from −2 to +2 were tried. The screened hybrid is a single point on HSE06's structure. It is r²SCAN with a share of exact exchange that follows the sheet's calculated screening, from 7% at short range to 100% at long range. Spin–orbit coupling is only in the values that name it, which are single points with any moment along the normal. Each listed charge's lowest state in the main cell was tested by our DFT code's search for lower electronic states. A charged cell is corrected to a lone defect by our own form of the dielectric-slab correction (after Komsa and others, Phys. Rev. X 4, 031044), with r²SCAN+rVV10's static polarisabilities and the far atoms' potentials.", "lab_check_and_known_error": "This kind missed its lab check for levels, sites and ionisation energies, and passed it for the type of doping. The levels were measured by tunnelling in Mo and W dichalcogenides on substrates, while these sheets are free, and are themselves uncertain by 0.1 to 0.35 eV. With spin–orbit shifts added, HSE06's one-electron levels missed 21 measured depths by 0.30 eV on average (14% of the gap, against a mark of 10%), mostly by being shallower, and ordered 87% of clearly different pairs rightly. Its charge transition levels missed 12 by 0.29 eV (15%), the screened hybrid's by 0.27 (14%), and both ordered only 55% rightly. HSE06 had the measured type of doping in 24 of 26 cases, and the site, shape or spin in 10 of 14, some of them measured on thicker crystals, and two hosts' ionisation energies missed by 3% on average. Before doubtful measurements were set aside those were 25 of 29, 10 of 15 and, for three hosts, 6%. No formation energy was checked against a measurement. In r²SCAN+rVV10, and mostly in Mo and W dichalcogenides, a cell about twice as large moved formation energies and levels by 0.02 eV on average (under 1% of the mean energy or gap), though a shallow carrier's can move by 0.2. In that functional VASP repeated 49 formation energies to 0.02 eV on average (0.7% of their mean size), and 99 levels to under 0.01 eV (0.3% of the gap). In 59 cases from across this kind, a search with three times the starts found an HSE06 state that was over 0.1 eV lower (4% of a typical gap) at 10 of 195 charges, by up to 0.85 eV, though at none in a Mo or W dichalcogenide.", "definitions": "A defect counts as named while its guests stay near their sites and no other atom leaves its own by most of a bond. Other defects of the same atoms, such as swaps, weren't searched in full. Charge transition levels are thermodynamic, between the lowest shapes and spins found at each charge, and include the weakly screened energy of charging a sheet in vacuum. Of the band gaps, only the screened hybrid's and G₀W₀'s have that energy too, so a level just beyond another method's edge (a negative depth) can be inside a free sheet's gap. The screened hybrid's depths can be a few tenths of an eV too large, as its gap is mostly wider than G₀W₀'s and lacks spin–orbit coupling. A substrate or a dielectric would narrow the gap, and make donors and acceptors shallower. A carrier spreads over the cell if its mean weight on the outer half of the atoms is over 60% of that on all. A charge that is only such a carrier isn't counted, and a method that doesn't hold a charge has no value for its levels. A defect that is positive at mid-gap acts as a donor, and one that is negative as an acceptor, while a neutral one may still be a deep trap. There two charges are given where a level lies within 0.1 eV, and a neutral defect's spread carrier counts as given up. The screening length is 2π times the in-plane polarisability. One-electron levels are Kohn–Sham eigenvalues above that method's valence band, aligned by the far atoms with no charge correction. They're among the ten bands on either side of the last filled one, less those that spread over the cell. Without spin or spin–orbit coupling each holds two electrons. HSE06's solid reservoirs have r²SCAN+rVV10's cells, which are scaled to its own minimum unless they hold layers, chains or molecules. In a limit that is rich in one of the host's elements, the monolayer sets the other's, and no further compound is considered. A method in which the monolayer is unstable against its elements has no such limits. Heights count from the bent sheet, and nearest atoms are in Å from the defect's middle, with z along the normal. Moments are Hirshfeld's. A small v is a vacancy.", "notes": ["In HSE06 and r²SCAN+rVV10 neutral O_ad is metastable, since the same atoms are lower as another defect, which is described at the end. No barrier between them was calculated, and no other neutral value is of that form.", "O_ad(+2) was 0.84 eV lower, in r²SCAN+rVV10's search, in a cell that had distorted as a whole, which isn't counted.", "O_ad(+1) is counted, in r²SCAN+rVV10 and the runs that start from it, with another shape. There: One O lies 1.55 Å beyond the sheet's outer plane of atoms, in line with a site of Se along the normal, with 1 Se at 1.67 Å. The sheet bends by 0.2 Å across the cell.", "O_ad(0) has another spin within 0.05 eV in HSE06, so its spin is undecided.", "At the charge +2 the atoms ended as another defect than HSE06's, or didn't settle, in r²SCAN+rVV10, rev-vdW-DF2 and r²SCAN+rVV10 with spin–orbit coupling, so those values are left out.", "In the screened hybrid the charge -1 is stable over less than 0.15 eV, which is within the method's error."], "host_values": {"lattice_constants_Å": {"HSE06": [3.792], "r²SCAN+rVV10": [3.793], "rev-vdW-DF2": [3.777]}, "bonds_in_HSE06_Å": {"Zr–Se": [2.69]}, "band_gap_eV": {"HSE06": 1.21, "screened hybrid": 1.82, "r²SCAN+rVV10": 0.84, "rev-vdW-DF2": 0.46, "r²SCAN+rVV10 with spin–orbit coupling": 0.69, "G₀W₀ from r²SCAN, on HSE06's structure": 1.74}, "valence_band_from_the_vacuum_eV": {"HSE06": -6.18, "screened hybrid": -6.5, "r²SCAN+rVV10": -5.99, "rev-vdW-DF2": -5.76, "r²SCAN+rVV10 with spin–orbit coupling": -5.83}, "static_screening_length_in_r²SCAN+rVV10_Å": 169.1, "carriers_trapped_by_the_perfect_sheet": {"about": "In the same cells and methods, the sheet with no defect was searched for a pair of holes or of electrons that traps itself, from joined atoms and broken bonds, and in HSE06 for a single carrier, from a few distortions. A positive depth means that they are lower trapped than in the band, and a negative one that the state is metastable. No barrier to trapping was calculated, and none of this was checked against a measurement.", "states": [{"carriers": "two holes", "structure_in_HSE06": "Of the host's atoms, these have drawn together: Se–Se from 3.79 to 2.39 Å. Of the host's atoms, these have drawn apart: Se–Zr from 2.69 to 3.69 Å (×2). The sheet bends by 0.3 Å across the cell.", "transition": "(+2/0)", "above_the_valence_band_eV": {"HSE06": -0.48, "screened hybrid": -0.25, "r²SCAN+rVV10": -0.73}}]}, "formation_energy_eV_per_formula_unit": {"HSE06": -4.71, "r²SCAN+rVV10": -4.49, "rev-vdW-DF2": -3.9}}, "formation_energy_when_neutral_eV": {"caution": "Some of these results are doubtful; see the notes after them.", "from O₂ gas": {"HSE06": 1.29, "r²SCAN+rVV10": 1.06, "rev-vdW-DF2": 0.82}, "notes_on_the_results": {"caution": ["At the charge 0 the same atoms were 3.2 eV lower as another defect, in HSE06, which isn't counted."]}}, "energy_released_as_the_free_neutral_atom_joins_the_sheet_eV": {"HSE06": 1.42, "r²SCAN+rVV10": 1.78, "rev-vdW-DF2": 2.26}, "states": [{"charge": 2, "method": "HSE06", "net_spin_μB": 0, "structure": "One Se lies 0.28 Å outwards and 1.09 Å sideways from a site of Se, with 1 O at 1.97 Å, 3 Zr at 2.73, 2.78 and 3.03 Å and 1 Se at 2.76 Å. One O lies 0.07 Å inwards and 0.97 Å sideways from a site of Se, with 1 Se at 1.97 Å and 2 Zr at 1.99 and 2.14 Å. Of the host's atoms, these have drawn together: Se–Se from 3.82 to 2.47 Å and Zr–Zr from 3.79 to 3.41 Å. The sheet bends by 0.3 Å across the cell.", "Bader_charges_e": ["Se -0.11", "O -1.16"], "charge_correction_eV": 1.66, "nearest_atoms": ["Se 0.26 -0.94 1.89", "O -0.26 0.94 1.59", "Zr -1.87 0.66 0.45", "Zr 1.52 0.98 0.40", "Se 1.54 -3.35 1.50", "Zr -0.26 -2.50 -0.35", "Se 1.50 3.41 1.59", "Se -0.29 1.94 -1.39", "Se -2.54 3.15 1.21", "Se 3.63 -0.13 1.64", "Se -2.09 -3.47 1.48", "Se -3.99 -0.21 1.86", "Se 1.61 -1.05 -1.52", "Se -2.23 -1.12 -1.44", "Zr -0.25 4.35 -0.22", "Zr 3.54 -2.23 -0.08"], "next_states_found": [{"higher_by_eV": {"HSE06": 1.26}, "net_spin_μB": 2, "structure": "One O lies 1.58 Å beyond the sheet's outer plane of atoms, in line with a site of Se along the normal, with 1 Se at 1.63 Å. The sheet bends by 0.2 Å across the cell."}, {"higher_by_eV": {"HSE06": 1.44}, "net_spin_μB": 0, "structure": "One O lies 1.52 Å beyond the sheet's outer plane of atoms, in line with a site of Se along the normal, with 1 Se at 1.64 Å. The sheet bends by 0.3 Å across the cell."}]}, {"charge": 1, "method": "HSE06", "net_spin_μB": 1, "structure": "One Se lies 0.27 Å outwards and 1.09 Å sideways from a site of Se, with 1 O at 1.99 Å, 3 Zr at 2.72, 2.75 and 3.03 Å and 1 Se at 2.78 Å. One O lies 0.07 Å inwards and 0.98 Å sideways from a site of Se, with 1 Se at 1.99 Å and 2 Zr at 2.00 and 2.14 Å. Of the host's atoms, these have drawn together: Se–Se from 3.82 to 2.46 Å and Zr–Zr from 3.79 to 3.39 Å. The sheet bends by 0.2 Å across the cell.", "largest_moments_μB": ["Zr 0.19", "Zr 0.18", "Zr 0.11", "Zr 0.08"], "Bader_charges_e": ["Se -0.14", "O -1.16"], "electrons_spread_over_the_cell": 1, "charge_correction_eV": 0.45, "nearest_atoms": ["Se 0.26 -0.95 1.91", "O -0.26 0.95 1.60", "Zr -1.86 0.65 0.44", "Zr 1.52 0.96 0.42", "Zr -0.21 -2.55 -0.28", "Se 1.57 -3.37 1.56", "Se 1.51 3.41 1.60", "Se -0.27 1.94 -1.39", "Se -2.53 3.15 1.20", "Se 3.63 -0.12 1.68", "Se -2.09 -3.50 1.50", "Se 1.63 -1.07 -1.48", "Se -3.97 -0.21 1.84", "Se -2.19 -1.16 -1.43", "Zr -0.24 4.35 -0.21", "Zr 3.55 -2.25 -0.02"], "next_states_found": [{"higher_by_eV": {"HSE06": 0.21}, "net_spin_μB": 1, "structure": "One O lies 1.54 Å beyond the sheet's outer plane of atoms, in line with a site of Se along the normal, with 1 Se at 1.67 Å."}]}, {"charge": 0, "method": "HSE06", "net_spin_μB": 0, "structure": "One O lies 1.58 Å beyond the sheet's outer plane of atoms, in line with a site of Se along the normal, with 1 Se at 1.66 Å.", "Bader_charges_e": ["O -0.96"], "nearest_atoms": ["O 0.00 0.00 3.03", "Se 0.00 0.00 1.37", "Zr 0.00 -2.25 -0.20", "Zr -1.95 1.13 -0.20", "Zr 1.96 1.13 -0.20", "Se -1.86 -3.24 1.46", "Se -3.74 0.01 1.46", "Se 1.86 -3.24 1.46", "Se -1.88 3.24 1.47", "Se 1.88 3.24 1.47", "Se 3.74 0.01 1.47"], "next_states_found": [{"higher_by_eV": {"HSE06": 0.01}, "net_spin_μB": 2, "structure": "One O lies 1.11 Å beyond the sheet's outer plane of atoms, in line with a site of Zr along the normal, with 1 Zr at 1.75 Å. The sheet bends by 0.5 Å across the cell."}, {"higher_by_eV": {"HSE06": 0.66}, "net_spin_μB": 2, "structure": "One O lies 1.55 Å beyond the sheet's outer plane of atoms, in line with a site of Se along the normal, with 1 Se at 1.67 Å."}]}, {"charge": -1, "method": "HSE06", "net_spin_μB": 1, "structure": "One O lies 1.18 Å beyond the sheet's outer plane of atoms, in line with a site of Zr along the normal, with 1 Zr at 1.75 Å. The sheet bends by 0.5 Å across the cell.", "Bader_charges_e": ["O -1.01"], "holes_spread_over_the_cell": 1, "charge_correction_eV": 0.5, "nearest_atoms": ["O 0.00 0.00 3.20", "Zr 0.01 -0.02 1.45", "Se 0.03 2.69 2.08", "Se -2.33 -1.40 2.09", "Se 2.35 -1.38 2.08"], "next_states_found": [{"higher_by_eV": {"HSE06": 1.0}, "net_spin_μB": 1, "structure": "One O lies 1.64 Å beyond the sheet's outer plane of atoms, in line with a site of Se along the normal, with 1 Se at 1.66 Å."}]}, {"charge": -2, "method": "HSE06", "net_spin_μB": 0, "structure": "One O lies 1.22 Å beyond the sheet's outer plane of atoms, in line with a site of Zr along the normal, with 1 Zr at 1.75 Å. Of the host's atoms, these have drawn apart: Se–Zr from 2.69 to 3.16 Å (×3). The sheet bends by 0.5 Å across the cell.", "Bader_charges_e": ["O -1.02"], "charge_correction_eV": 1.77, "nearest_atoms": ["O 0.00 0.00 3.23", "Zr 0.00 0.00 1.48", "Se 0.00 2.71 2.06", "Se 2.34 -1.36 2.06", "Se -2.34 -1.36 2.06"], "next_states_found": [{"higher_by_eV": {"HSE06": 2.07}, "net_spin_μB": 0, "structure": "One O lies 1.73 Å beyond the sheet's outer plane of atoms, in line with a site of Se along the normal, with 1 Se at 1.67 Å."}]}], "the_same_neutral_atoms_as_another_defect": {"lower_by_eV": {"HSE06": 3.25, "r²SCAN+rVV10": 3.19}, "method": "HSE06", "net_spin_μB": 0, "structure": "One Se lies 0.57 Å outwards and 0.96 Å sideways from a site of Se, with 1 Se at 2.35 Å and 2 Zr at 2.74 and 2.77 Å. From it, that site's other neighbours are 1 Zr at 4.07 Å. One Se lies 0.60 Å beyond the sheet's outer plane of atoms, with 1 Se at 2.35 Å and 2 Zr at 2.74 and 2.76 Å. One O lies 1.01 Å inwards and 0.16 Å sideways from a site of Se, with 3 Zr at 2.08 and 2.12 (×2) Å. Those two sites are 3.80 Å apart, in one plane of atoms. Of the host's atoms, these have drawn together: Zr–Zr from 3.79 to 3.44 Å. The sheet bends by 0.2 Å across the cell."}, "run_times": ["r²SCAN+rVV10 single point in our DFT code (36 atoms): 15 s on 4 vCPUs (AMD EPYC).", "r²SCAN+rVV10 rough relaxations of the search, up to eight in turn, in our DFT code, 25 runs (37 atoms): 151 to 3,758 s each on 4 vCPUs (AMD EPYC, Intel Xeon).", "relaxations with a learned potential, and not DFT (37 atoms): 58 s on one shared H100.", "relaxations with the learned potential PET-MAD, and not DFT (37 atoms): 374 s on 16 vCPUs (AMD EPYC).", "r²SCAN+rVV10 single point in our DFT code, 7 runs (108 to 109 atoms): 91 to 634 s each on 16 vCPUs (AMD EPYC, Intel Xeon).", "r²SCAN+rVV10 relaxation in our DFT code, 15 runs (109 atoms): 140 to 780 s each on 16 vCPUs (AMD EPYC, Intel Xeon, Intel Xeon 6975P-C).", "HSE06 single point in our DFT code (108 atoms): 17 s on one H200.", "HSE06 relaxation in our DFT code, 7 runs (109 atoms): 322 to 2,228 s each on 16 vCPUs (AMD EPYC, Intel Xeon).", "r²SCAN+rVV10 search for a lower electronic state in our DFT code, 5 runs (109 atoms): 327 to 864 s each on 16 vCPUs (AMD EPYC, Intel Xeon, Intel Xeon 6975P-C).", "HSE06 search for a lower electronic state in our DFT code, 2 runs (109 atoms): 2,664 to 2,799 s each on 32 vCPUs (Intel Xeon).", "HSE06 relaxation in our DFT code, 10 runs (109 atoms): 17 to 85 s each on one H100.", "HSE06 search for a lower electronic state in our DFT code, 5 runs (109 atoms): 58 to 87 s each on one H100.", "screened hybrid single point in our DFT code (108 atoms): 40 s on one H200.", "screened hybrid single point with a search for a lower electronic state in our DFT code, 5 runs (109 atoms): 69 to 278 s each on one H100.", "rev-vdW-DF2 single point in our DFT code (108 atoms): 76 s on 16 vCPUs (AMD EPYC).", "rev-vdW-DF2 relaxation with a search for a lower electronic state in our DFT code, 5 runs (109 atoms): 164 to 642 s each on 16 vCPUs (AMD EPYC, Intel Xeon).", "r²SCAN+rVV10 spin–orbit single point in our DFT code (108 atoms): 14 s on one H200.", "r²SCAN+rVV10 spin–orbit single point with a search for a lower electronic state in our DFT code, 5 runs (109 atoms): 31 to 220 s each on one H100.", "r²SCAN+rVV10 search for a lower electronic state in our DFT code, in which at least one calculation stopped for want of memory (109 atoms): 528 s on 16 vCPUs (Intel Xeon).", "r²SCAN+rVV10 search for a lower electronic state in our DFT code (109 atoms): 20 s on one H100."]}